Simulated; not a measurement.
{"formula": "CsBi4F13", "space_group": "I-4", "property": "Bader charges", "method": {"name": "r²SCAN, with Bader's analysis of the density", "program": "our DFT code", "known_error": "In our tests on over 100 crystals, our DFT code's and VASP's mean charges of an element differed by 0.01 e in the median, and by about 0.3 e at most, in perchlorates, where our DFT code's match a calculation with all the electrons."}, "notes": ["A Bader charge is not an oxidation state: in a salt it's usually smaller, and in an alloy it also counts how the atoms share the space.", "Our own script averages the atoms' charges, and gives any maximum of the density on a bond between two like atoms of a non-metal or metalloid to those atoms.", "The values leave out spin–orbit coupling.", "The remaining notes are on the crystal's structure and ground state.", "Without spin–orbit coupling, the gap in r²SCAN of a compound of Pb, Bi or Po can be far wider than the real one, as it is in PbTe and Bi₂Te₃.", "With spin–orbit coupling a gap in r²SCAN is usually too narrow, so it needn't be nearer the real one than the gap without."], "structure": {"cell": {"a": 9.289, "c": 6.562}, "sites": [["Cs", "2a", 0, 0, 0], ["Bi", "8g", 0.0429, 0.3049, 0.5013], ["F", "2c", 0, 0.5, 0.25], ["F", "8g", 0.0588, 0.3595, 0.8926], ["F", "8g", 0.0942, 0.8536, 0.6472], ["F", "8g", 0.1171, 0.7528, 0.2769]], "relaxed_in": "r²SCAN", "starting_structure": "a guess, made by putting other elements into another crystal's structure, and relaxing or resizing it with learned potentials"}, "values": {"mean_charges_e": {"Cs": 0.94, "Bi": 2.27, "F": -0.77}, "mean_basin_volumes_Å3": {"Cs": 32.2, "Bi": 17.2, "F": 14.0}}, "ground_state": {"method": "r²SCAN", "program": "our DFT code", "energy_above_hull_meV_per_atom": 12, "magnetic_order": "none"}, "run_times": {"this_property": ["Our DFT code, r²SCAN single point with Bader charges (18 atoms, 160 k-points): 44 s on 4 vCPUs (Intel Xeon)."]}}